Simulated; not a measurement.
{"formula": "PdSeO4", "space_group": "C2/c", "property": "Bader charges", "method": {"name": "r²SCAN, with Bader's analysis of the density", "program": "our DFT code", "known_error": "In our tests on over 100 crystals, our DFT code's and VASP's mean charges of an element differed by 0.01 e in the median, and by about 0.3 e at most, in perchlorates, where our DFT code's match a calculation with all the electrons."}, "notes": ["A Bader charge is not an oxidation state: in a salt it's usually smaller, and in an alloy it also counts how the atoms share the space.", "Our own script averages the atoms' charges, and gives any maximum of the density on a bond between two like atoms of a non-metal or metalloid to those atoms.", "The remaining notes are on the crystal's structure and ground state.", "In our tests on compounds of Rh, Ir, Pd, Pt or Au with oxygen or a halogen, the gap in r²SCAN was typically 30 to 50% narrower than HSE06's, which may itself be too wide."], "caution": "The crystal's structure or ground state is in some doubt; see the notes after the results.", "values": {"mean_charges_e": {"Pd": 1.05, "Se": 2.9, "O": -0.99}, "mean_basin_volumes_Å3": {"Pd": 18.9, "Se": 8.2, "O": 15.7}}, "structure": {"cell": {"a": 7.961, "b": 5.883, "c": 7.925, "beta": 96.81}, "sites": [["Pd", "4c", 0.25, 0.25, 0], ["Se", "4e", 0, 0.0712, 0.25], ["O", "8f", 0.0186, 0.2311, 0.0799], ["O", "8f", 0.1766, 0.0809, 0.7827]], "relaxed_in": "r²SCAN", "starting_structure": "a calculated one from the Materials Project"}, "ground_state": {"method": "r²SCAN", "program": "our DFT code", "energy_above_hull_meV_per_atom": 77, "magnetic_order": "none"}, "notes_on_the_results": {"notes": ["The basins leave out 2% of the cell, where the density is under 0.001 electrons per bohr³.", "The remaining notes are on the crystal's structure and ground state.", "Learned potentials relaxed some other structures of this formula and put them higher, and DFT didn't calculate them, so one may still be lower."]}, "run_times": {"this_property": ["Our DFT code, r²SCAN single point with Bader charges (12 atoms, 240 k-points): 30 s on 4 vCPUs (AMD EPYC)."]}}